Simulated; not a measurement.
{"formula": "Ba2SrSbO6", "space_group": "R-3", "property": "plasma frequency and Fermi velocity", "method": {"name": "r²SCAN", "program": "The DFT code and BoltzTraP2 26.3.1", "known_error": "In our tests on 28 metals, its plasma frequencies missed the measured ones by 13% in the median and were mostly too high, most of all in the magnets Fe and FeSn, at 1.7 and 2.6 times the measured."}, "notes": ["The sums over the Fermi surface are at 300 K, without spin–orbit coupling. The plasma frequency is Drude's, unscreened. All electrons are taken to have one mean free path λ, which isn't calculated. Correlations that make electrons heavier are left out.", "These are the figures of the magnetic order that is given, and can change much with that order.", "The remaining notes are on the crystal's structure and ground state.", "r²SCAN can give a metal moments that are too large, or that the real one lacks, and can choose the wrong order."], "caution": "Some of these results are doubtful; see the notes after them.", "structure": {"cell": {"a": 6.194, "c": 14.769}, "sites": [["Ba", "6c", 0, 0, 0.2535], ["Sr", "3a", 0, 0, 0], ["Sb", "3b", 0, 0, 0.5], ["O", "18f", 0.0388, 0.4586, 0.244]], "relaxed_in": "r²SCAN", "starting_structure": "a calculated one from the Alexandria database"}, "values": {"plasma_frequency_eV": 0.96, "rms_fermi_velocity_1e5_m_per_s": 1.02, "resistivity_times_mean_free_path_1e-16_ohm_m2": 60.9, "lowest_plasma_frequency_eV": 0.93, "highest_plasma_frequency_eV": 0.97, "resistivity_times_mean_free_path_along_best_axis_1e-16_ohm_m2": 59.3, "resistivity_times_mean_free_path_along_worst_axis_1e-16_ohm_m2": 64.5, "spin_polarisation_of_current_percent": -100}, "ground_state": {"method": "r²SCAN", "program": "dft", "energy_above_hull_meV_per_atom": 46, "magnetic_order": "ferromagnetic", "kind_of_order_is_decided_in_this_method": false}, "notes_on_the_results": {"notes": ["The plasma frequency is 0.97 eV in the ab plane and 0.93 along c, with a root mean square of 0.96.", "The resistivity times λ is 59.3 × 10⁻¹⁶ Ω m² in the ab plane and 64.5 along c, with a harmonic mean of 60.9.", "The mean plasma frequency is 0.00 eV for the majority spin and 0.96 eV for the minority spin, which add in squares. In these sums the two spins have 0.00 and 0.56 states per eV and atom. With one relaxation time, the current's spin polarisation is 100%, in favour of the minority spin.", "A check of the slopes at some points suggests that the interpolation makes the plasma frequency about 4% too low.", "The remaining notes are on the crystal's structure and ground state.", "The crystal's carriers and moments are those of holes in its anions' p bands. A functional without exact exchange spreads such holes too far, and so can a hybrid on the same symmetric structure. A real crystal would probably trap them, on single anions or in bonds between two, and not be a magnetic metal."]}, "run_times": {"this_property": ["r²SCAN single point with band energies, 32 runs (10 atoms, 8×8×8 k-mesh, spin-polarised): from 12 s (bands at 90 k-points) to 46 s (bands at 1,015 k-points) on 16 vCPUs, summing to 16 min.", "BoltzTraP2, band interpolation and Boltzmann transport, 4 runs (10 atoms, 9 bands): from 4 s (90 irreducible k-points) to 17 s (1,784 irreducible k-points) on 4 vCPUs (AMD EPYC), summing to 31 s.", "BoltzTraP2, band interpolation and Boltzmann transport, 2 runs (10 atoms, 9 bands): 85 s (5,474 irreducible k-points) and 16 min (16,240 irreducible k-points) on 32 vCPUs.", "Together these used 13 vCPU-hours."]}}